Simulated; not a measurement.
{"material": "amorphous Zr₂Al₂O₇", "defect": "electrons trapped by the film itself, singly and as a closed-shell pair", "method": "These results are calculated by density functional theory, in the hybrid HSE06 unless a key names another functional. The film is modelled by 6 periodic cells, with no surface, which were chosen from 8 for a low energy and a wide gap. First the learned potential PET-MAD-S 1.6 quenched them from the melt at about 60 K/ps, with springs to keep hot anions from pairing. r²SCAN then aged each by keeping whichever of over 100 local disturbances lowered it, and r²SCAN+rVV10 relaxed it to zero stress. Plain r²SCAN then relaxed its atoms once more. Each site is one cell, with the deepest trap that was found in it at each charge. A pair can lie elsewhere than a single carrier, or switch several bonds, so U needn't be one trap's. Our plane-wave PAW DFT code relaxed each charge at fixed volume and spin, first in r²SCAN (500 eV) from distorted starts and from the neighbouring charges' structures, and then in HSE06 (450 eV) from the best of those, at Γ. Spin–orbit coupling and zero-point motion are left out. Charged cells have Kumagai and Oba's correction, and vertical levels that of Gake et al., both in our own code, with the film's dielectric constants from perturbation theory in r²SCAN, at Γ in one to three of its cells.", "known_error": "In our tests, mostly on vacancies, H and main-group guests in oxides and nitrides, a site's thermodynamic level in HSE06 moved by 0.05 eV in VASP at the same structures (root mean square), by 0.2 in a cell four times as large, and by 0.2 with 60% more starts, which moved a mean of six sites by 0.1. Most hardly moved, and a few by 1 eV or more. Those starts moved HSE06's vertical levels by 0.4 eV, and formation energies in both HSE06 and r²SCAN by 0.2, apart from two sites in Si₃N₄. Where we compared them, HSE06's gaps of such cells lay from about 1.5 eV under measured ones (SiO₂ and AlN) to about 1 over (Nb₂O₅), so whether a level near an edge is in a real film's gap isn't settled.", "check_against_measurements": "In HSE06, eleven vertical levels in amorphous oxides were 0.9 eV from measured absorption, photoemission and detrapping energies (root mean square), which misses our bar of 0.6, though an absorption also has the attraction that these leave out. The error in a change was 1.2 eV, against 2.1 for predicting none. HSE06's thermodynamic levels in two silicate glasses failed against redox potentials in melts: under 80% of pairs were in order, and changes were worse than predicting none. A melt compensates each charge and these cells don't, and the errors follow the defect's charge, by about 1 eV for each unit.", "definitions": "A level is the Fermi level at which two relaxed charges are equal in energy, whatever barrier lies between them. A vertical level keeps the atoms of its first charge, and has no attraction between electron and hole. Each method's edges are its own highest filled and lowest empty levels of the same cell with nothing added. They can be tail states, and they and the film's own traps can lie on the miscoordinated atoms that a fast quench leaves. U is the level at which a charge gains an electron less that at which it loses one. A carrier counts as spread if under about half of it lies in a sphere of 15 atoms' volume. So small a cell can't hold a shallow, hydrogen-like state. A state with no unpaired electron is spin-restricted. Each method has its own state of each charge, which is the lowest that it found, except that one with a spread carrier has to be 0.7 eV lower to count. Charges that weren't tried can be lower, as the film itself can trap further carriers. A bond is any contact within 0.45 Å of the covalent radii's sum that no third atom bridges at over 80°. An atom's spin or share is that in its Voronoi cell.", "charges_tried": ["0", "−1", "−2"], "site": "5 of 6", "the_host_cells_atoms_by_number_of_bonds_in_r2scan": {"Al": {"4": 6, "5": 8, "6": 6}, "O": {"2": 1, "3": 45, "4": 22, "5": 2}, "Zr": {"5": 1, "6": 5, "7": 12, "8": 2}}, "structure_before_relaxing_made_from_the_r2scan_host": {"lattice_angstrom": [[10.869, -0.009, 0.049], [-0.009, 10.993, -0.006], [0.049, -0.006, 10.431]], "positions_angstrom": {"Al1": [4.54, 2.2, 2.85], "Al2": [7.23, 6.58, 1.4], "Al3": [8.77, 4.85, 7.53], "Al4": [7.01, 7.08, 8.87], "Al5": [2.07, 6.8, 0.19], "Al6": [7.71, 7.57, 6.02], "Al7": [2.4, 2.73, 5.15], "Al8": [10.61, 6.17, 1.85], "Al9": [3.78, 3.19, 8.09], "Al10": [0.81, 1.35, 6.95], "Al11": [2.2, 9.69, 9.17], "Al12": [6.32, 4.21, 2.94], "Al13": [1.89, 7.08, 7.37], "Al14": [0.9, 4.27, 7.18], "Al15": [6.48, 4.08, 9.86], "Al16": [10.73, 0.27, 9.33], "Al17": [2.63, 1.6, 0.32], "Al18": [9.0, 5.16, 4.29], "Al19": [6.86, 0.26, 3.56], "Al20": [4.09, 6.06, 8.89], "O21": [10.3, 10.08, 3.22], "O22": [1.22, 5.75, 6.29], "O23": [7.69, 0.36, 1.95], "O24": [5.91, 7.18, 5.48], "O25": [10.47, 1.78, 8.33], "O26": [1.42, 1.98, 3.73], "O27": [4.53, 3.98, 2.56], "O28": [4.63, 10.39, 7.67], "O29": [9.18, 8.86, 5.87], "O30": [0.25, 7.78, 7.9], "O31": [10.21, 2.39, 2.43], "O32": [8.55, 1.32, 4.14], "O33": [1.42, 8.1, 5.55], "O34": [4.32, 8.1, 2.23], "O35": [5.29, 10.44, 3.0], "O36": [7.63, 3.9, 8.44], "O37": [5.32, 7.36, 8.68], "O38": [1.88, 6.07, 2.02], "O39": [0.51, 9.73, 10.02], "O40": [10.82, 4.63, 1.04], "O41": [3.54, 6.63, 4.18], "O42": [6.42, 0.64, 5.35], "O43": [9.19, 2.91, 10.43], "O44": [3.74, 6.48, 6.97], "O45": [0.26, 7.19, 0.34], "O46": [8.87, 6.48, 2.0], "O47": [2.47, 8.55, 0.35], "O48": [7.41, 9.53, 4.18], "O49": [6.85, 8.86, 7.02], "O50": [2.08, 10.28, 2.38], "O51": [0.95, 1.31, 10.34], "O52": [6.52, 2.17, 9.91], "O53": [3.2, 10.86, 10.04], "O54": [3.78, 2.18, 9.52], "O55": [10.35, 4.6, 8.26], "O56": [3.42, 3.81, 6.41], "O57": [3.84, 1.22, 1.6], "O58": [3.95, 1.98, 4.45], "O59": [6.32, 2.14, 3.16], "O60": [8.75, 4.31, 5.85], "O61": [2.49, 1.23, 6.31], "O62": [0.74, 2.95, 6.05], "O63": [5.01, 1.94, 7.36], "O64": [8.09, 3.92, 3.42], "O65": [10.67, 5.2, 3.64], "O66": [2.02, 3.2, 0.94], "O67": [2.32, 4.39, 4.16], "O68": [6.96, 5.92, 10.2], "O69": [0.12, 7.64, 2.97], "O70": [9.61, 9.98, 8.11], "O71": [7.2, 0.06, 8.56], "O72": [9.12, 0.4, 10.19], "O73": [4.91, 4.48, 8.81], "O74": [3.83, 6.16, 0.27], "O75": [8.26, 1.65, 6.8], "O76": [1.89, 3.52, 8.45], "O77": [9.44, 9.06, 1.13], "O78": [2.25, 6.23, 8.94], "O79": [1.17, 10.76, 7.96], "O80": [8.04, 6.51, 7.5], "O81": [5.61, 10.26, 0.19], "O82": [6.89, 3.91, 1.23], "O83": [6.0, 4.2, 4.88], "O84": [10.73, 0.31, 5.83], "O85": [6.07, 6.02, 2.65], "O86": [2.76, 8.61, 7.89], "O87": [4.41, 9.47, 5.24], "O88": [7.09, 8.33, 1.95], "O89": [8.47, 6.82, 4.56], "O90": [7.97, 8.31, 9.63], "Zr91": [5.14, 0.71, 9.17], "Zr92": [10.55, 0.92, 3.88], "Zr93": [4.37, 0.57, 5.95], "Zr94": [3.9, 10.02, 1.46], "Zr95": [7.96, 10.5, 6.7], "Zr96": [8.28, 1.89, 8.83], "Zr97": [4.37, 5.26, 5.45], "Zr98": [0.68, 9.19, 1.63], "Zr99": [0.15, 9.37, 6.51], "Zr100": [9.99, 8.29, 9.5], "Zr101": [1.05, 3.66, 2.59], "Zr102": [7.61, 10.09, 0.36], "Zr103": [0.35, 3.29, 9.92], "Zr104": [8.88, 8.44, 3.13], "Zr105": [4.71, 8.46, 6.99], "Zr106": [7.42, 2.65, 5.23], "Zr107": [8.27, 2.4, 1.75], "Zr108": [3.98, 5.94, 2.19], "Zr109": [5.53, 8.5, 3.76], "Zr110": [1.43, 6.46, 4.34]}}, "gap_in_hse06_ev": 4.98, "gap_in_r2scan_ev": 3.8, "levels": [{"charges": "0/−1", "above_valence_edge_in_hse06_ev": 4.47, "below_conduction_edge_in_hse06_ev": 0.51, "above_valence_edge_in_r2scan_ev": 3.63}, {"charges": "−1/−2", "above_valence_edge_in_hse06_ev": 5.2, "below_conduction_edge_in_hse06_ev": -0.22, "above_valence_edge_in_r2scan_ev": 4.25, "notes_on_hse06": ["Here it lies above the conduction edge, so charge −2 is at best metastable."]}, {"charges": "0/−2", "above_valence_edge_in_hse06_ev": 4.83, "below_conduction_edge_in_hse06_ev": 0.14, "above_valence_edge_in_r2scan_ev": 3.94}], "vertical_levels": [{"from_charge": "−1", "to_charge": "0", "above_valence_edge_in_hse06_ev": 3.43, "below_conduction_edge_in_hse06_ev": 1.54}, {"from_charge": "−2", "to_charge": "−1", "above_valence_edge_in_hse06_ev": 4.55, "below_conduction_edge_in_hse06_ev": 0.43}], "u_by_charge_in_hse06_ev": {"−1": 0.73}, "states_in_hse06": [{"charge": "0", "unpaired_electrons": 0, "lowest_of_the_charges_tried_at_fermi_levels": "below 4.47 eV", "unpaired_electrons_tried_in_either_method": [0], "starts": {"HSE06": 1, "r²SCAN": 1}, "largest_force_ev_per_angstrom": 0.017}, {"charge": "−1", "unpaired_electrons": 1, "carriers": "bound", "lowest_of_the_charges_tried_at_fermi_levels": "above 4.47 eV", "correction_included_in_hse06_ev": 0.1, "atoms_with_most_spin": [{"atom": "Zr100", "spin": 0.53, "bonds": "O at 2.02, O at 2.07, O at 2.13, O at 2.17, O at 2.24, O at 2.31 Å"}, {"atom": "Zr102", "spin": 0.15, "bonds": "O at 2.04, O at 2.06, O at 2.07, O at 2.12, O at 2.20, O at 2.43, O at 2.55 Å"}], "other_minima": [{"uncorrected_energy_over_this_in_hse06_ev": 0.17, "unpaired_electrons": 1}], "unpaired_electrons_tried_in_either_method": [1], "starts": {"HSE06": 6, "r²SCAN": 9}, "largest_force_ev_per_angstrom": 0.008}, {"charge": "−2", "unpaired_electrons": 0, "carriers": "bound", "correction_included_in_hse06_ev": 0.39, "trapped_pairs": [{"what": "a pair of electrons", "mainly_on": [{"atom": "Zr100", "share": 0.34, "bonds": "O at 2.02, O at 2.12, O at 2.15, O at 2.19, O at 2.22, O at 2.33 Å"}, {"atom": "Zr102", "share": 0.2, "bonds": "O at 2.09, O at 2.10, O at 2.13, O at 2.13, O at 2.18, O at 2.43, O at 2.57 Å"}]}], "unpaired_electrons_tried_in_either_method": [0], "starts": {"HSE06": 1, "r²SCAN": 15}, "largest_force_ev_per_angstrom": 0.021, "relaxed_positions_of_atoms_that_moved_over_0.15_angstrom": {"O30": [0.32, 7.92, 7.94], "O43": [9.19, 3.06, 10.36], "O72": [9.13, 0.61, 10.29], "O90": [7.86, 8.18, 9.74], "Zr100": [9.86, 8.36, 9.57]}}]}